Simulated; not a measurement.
{"formula": "Ba2MgWO6", "space_group": "Fm-3m", "property": "the optical frequencies, with the atoms that move in each", "method": {"name": "lattice dynamics at Γ, starting from the crystal as relaxed in optB86b-vdW", "program": "VASP 6.6.1", "run_in": "optB86b-vdW", "as_run": ["VASP calculated the vibrations at Γ from displacements in optB86b-vdW, for the relaxed crystal."], "in_general": "The harmonic frequencies at the zone centre of the primitive cell are calculated in the ground state's own method and magnetic order, for a metal or an insulator. They leave out the longitudinal shift, anharmonicity and the rest of the zone, so they can't show that a crystal is stable. Against 15 or more crystals' measurements, r²SCAN's and HSE06's highest frequency was typically 2 or 3% off, more if soft. Our DFT code gives the force constants, or VASP the forces on displaced atoms, from which our own scripts take them. The scripts impose the crystal's symmetry and the acoustic sum rule, and find the modes."}, "notes": ["VASP calculated the vibrations at Γ from displacements in optB86b-vdW, for the relaxed crystal."], "values": {"lowest_optical_vibration_at_Γ_in_cm⁻¹": 120, "highest_vibration_at_Γ_without_the_longitudinal_shift_in_cm⁻¹": 798}, "structure": {"cell": {"a": 8.111}, "sites": [["Ba", "8c", 0.25, 0.25, 0.25], ["Mg", "4a", 0, 0, 0], ["W", "4b", 0.5, 0.5, 0.5], ["O", "24e", 0.261, 0, 0]], "relaxed_in": "optB86b-vdW", "starting_structure": "a measured one from the Crystallography Open Database"}, "notes_on_the_results": {"notes": ["Optical vibrations at Γ in cm⁻¹, each with the element that has the largest share of its kinetic energy: 120 (×3, 100% Ba), 130 (×3, 100% O), 134 (×3, 52% Ba), 262 (×3, 100% O), 288 (×3, 55% O), 325 (×3, 63% Mg), 426 (×3, 100% O), 559 (×2, 100% O), 593 (×3, 96% O), 798 (100% O). In a polar crystal these are the transverse frequencies.", "Each element's frequency in cm⁻¹, if one of its atoms moved in every primitive cell, all in step, with the other atoms held, as a root mean square over sites and directions: Ba 110, Mg 306, W 230 and O 426. The root mean square of all the frequencies at Γ, with the three acoustic ones as zero, is 355 cm⁻¹."]}, "run_times": {"this_calculation": ["VASP, optB86b-vdW forces in one displaced cell for Γ phonons, 10 runs (10 atoms, 5×5×5 k-mesh): 76 s to 2.6 min each on 16 vCPUs (AMD EPYC), summing to 19 min."]}}